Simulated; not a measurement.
{"formula": "Ag7PS6", "space_group": "P2_13", "property": "self-trapping of a carrier as a small polaron", "of": {"carrier": "electron"}, "method": {"name": "r²SCAN supercell at one k-point, searched from several distortions in PBEsol, with the carrier's self-interaction avoided by taking its energy from an orbital of the distorted, neutral cell and its forces from a run with a twentieth of it, and corrected for the cell's size", "program": "VASP 6.6.1, with our DFT code for the permittivities, and pydefect 0.10.1 for the correction", "known_error": "In 34 cases in oxides and halides, of which only three were free holes, it agreed with measurement on whether a carrier traps itself."}, "notes": ["A starting distortion around a single atom was calculated for Ag and P, and for no other element.", "The remaining notes are on the crystal's structure and ground state.", "r²SCAN puts Cu's and Ag's filled d levels too high, so such a compound's gap is typically 0.6 to 1.1 eV too narrow, and can close."], "values": {"trapping_energy_eV": 0.0}, "structure": {"cell": {"a": 10.433}, "sites": [["Ag", "4a", 0.0983, 0.0983, 0.0983], ["Ag", "12b", 0.016, 0.3499, 0.3226], ["Ag", "12b", 0.0265, 0.762, 0.7608], ["P", "4a", 0.4982, 0.4982, 0.4982], ["S", "4a", 0.2317, 0.2317, 0.2317], ["S", "4a", 0.6132, 0.6132, 0.6132], ["S", "4a", 0.9655, 0.9655, 0.9655], ["S", "12b", 0.1065, 0.6219, 0.1153]], "relaxed_in": "r²SCAN", "starting_structure": "a calculated one from the Materials Project"}, "ground_state": {"method": "r²SCAN", "program": "our DFT code", "energy_above_hull_meV_per_atom": 0, "magnetic_order": "none"}, "notes_on_the_results": {"notes": ["The supercell has 56 atoms, and its images lie 10.4 Å apart. In that cell, at one mean-value k-point, away from Γ, VASP relaxed five starting distortions with PBEsol, and then with r²SCAN the lowest that stayed localised and the likeliest that didn't. In r²SCAN, at that k-point, the undistorted cell's lowest empty orbital is 54% on Ag and 43% on S, counting only what lies within spheres about the atoms, which would miss much of it if it is s-like. The electron's level is the energy of the lowest empty orbital of the distorted, neutral cell.", "A localised electron is only metastable, and costs 0.41 eV more than a free one at the conduction-band bottom. So the trapping energy is given as 0. Its level lies 0.62 eV below that edge, and the distortion costs 1.03 eV.", "28% of its orbital is on one S, with 24% on one P and 14% in all on two more S nearby. The first S's bond to P, of 2.07 Å, lengthens by 0.42 Å, and its 3 bonds to Ag, of 2.60 Å, shorten by between 0.13 and 0.16 Å. The S moves 0.31 Å relative to those neighbours.", "These energies already include pydefect's correction for the cell's small size, mostly for the ions' polarisation beyond it. It lowers the electron's energy by 0.14 eV and deepens its level by 0.27 eV, but those parts depend on the supercell, and only the totals belong to the crystal. The correction uses a high-frequency permittivity of 7.2, and a static permittivity of 15.8."]}, "run_times": {"this_property": ["Our DFT code, r²SCAN single point (56 atoms, 3×3×3 k-mesh): 22 s on 16 vCPUs (AMD EPYC).", "Our DFT code, r²SCAN DFPT Γ-point phonons, permittivity and Born charges with their ground state (56 atoms, 3×3×3 k-mesh, further k-points of its own for the field's response): 13 min on 16 vCPUs (AMD EPYC).", "Our DFT code, r²SCAN DFPT Γ-point phonons with their ground state (56 atoms, 5×5×5 k-mesh): 32 min on 16 vCPUs (AMD EPYC).", "pydefect, finite-size charge corrections, 2 runs: 3 to 6 s each on 4 vCPUs (AMD EPYC)."]}}